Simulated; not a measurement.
{"formula": "Si3N4", "space_group": "P31c", "property": "point defect", "of": {"defect": "Si on N's site", "site": ["N", "2a", 0, 0, 0.2927]}, "method": {"name": "HSE06 supercell at one k-point, with the atoms relaxed from where r²SCAN left them after a search in PBEsol, and corrected for its size, with r²SCAN's changes of energy in a larger supercell of 168 atoms", "program": "VASP 6.6.1, with our DFT code for the band gap and the permittivities, and pydefect 0.10.1 for the correction", "known_error": "This sort of defect wasn't checked systematically, but donors' levels deeper than 0.1 eV were 0.3 eV from measured ones on average, and anion vacancies' 0.5 eV; those tests had no larger supercell and no relaxation in the hybrid."}, "notes": ["Only the nearest neighbours are listed, so longer bonds may be left out. An element's sites are numbered in the order in which the structure lists them.", "The remaining notes are on the crystal's structure and ground state.", "The gap in r²SCAN is typically 20 to 30% too narrow, by our tests."], "caution": "Some of these results are doubtful; see the notes after them.", "structure": {"cell": {"a": 7.752, "c": 5.62}, "sites": [["Si", "6c", 0.082, 0.5125, 0], ["Si", "6c", 0.0863, 0.8329, 0.2921], ["N", "2a", 0, 0, 0.2927], ["N", "2b", "1/3", "2/3", 0.9444], ["N", "6c", 0.0034, 0.6852, 0.0386], ["N", "6c", 0.0455, 0.3902, 0.2727]], "relaxed_in": "r²SCAN", "starting_structure": "a calculated one from the Materials Project"}, "values": {"host_band_gap_eV": 6.13, "stable_charges": [1, 0, -1], "further_charges_may_be_stable": true, "transition_levels": [{"charges": "+1/0", "above_valence_band_eV": 3.96, "below_conduction_band_eV": 2.17}, {"charges": "0/-1", "above_valence_band_eV": 4.3, "below_conduction_band_eV": 1.84}], "capture_of_a_carrier": {"charge_before": -1, "captures": "hole", "zero_phonon_line_eV": 4.3, "relaxation_energy_eV": 0.8, "mean_phonon_energy_meV": 88, "huang_rhys_factor": 9.1, "classical_barrier_to_nonradiative_capture_eV": 3.84, "emission_peak_if_radiative_eV": 3.5, "emission_width_at_300_K_eV": 0.64}}, "ground_state": {"method": "r²SCAN", "program": "our DFT code", "energy_above_hull_meV_per_atom": 0, "magnetic_order": "none"}, "notes_on_the_results": {"notes": ["Charges from +1 to −1 were calculated, in a supercell of 84 atoms whose images lie 9.6 Å apart. There, at one mean-value k-point, away from Γ, VASP relaxed 85 defect structures with PBEsol, and then, with r²SCAN, the best at each charge that the defect held. A relaxation stops, often at its first step in the second functional, once it is predicted to gain under 4 meV more in the first or 8 meV in the second, and that gain is counted. One that runs out of steps may have up to 50 meV left. The size correction (after Kumagai and Oba) uses a static permittivity of 7.6 to 7.8 by axis. Each of three sites of N had its own search through the charges. The numbers here are for the site N1, on which the defect costs least in r²SCAN, to within 0.05 eV, at a charge of +1. Of the four sites that N has, only three were calculated.", "VASP then relaxed the perfect cell and three of the defect's structures in HSE06, on the same lattice. The perfect cell's atoms moved by up to 0.01 Å, which gained 0.00 eV, and the defect's structures were given the same moves beforehand. The valence-band top is the perfect cell's highest level, moved by r²SCAN's step from its k-point to the true top, and the gap of 6.1 eV is HSE06's by our DFT code.", "With r²SCAN, VASP also relaxed the states that are stable or nearly so in a larger supercell, of 168 atoms whose images lie 13.4 Å apart, and corrected them likewise. That changed their energies by +0.18 eV at +1, +0.09 eV at 0 and +0.09 eV at −1. HSE06 wasn't run in that cell, and its energies at those charges are given the same changes.", "As the Fermi level rises through the gap, the defect's charge seems to go from +1 to 0, then −1. (+1/0) lies 3.96 eV above the valence-band top and 2.17 eV below the conduction-band bottom. (0/−1) lies 4.30 eV above the valence-band top and 1.84 eV below the conduction-band bottom.", "Counting from the valence-band top, the study from r²SCAN's energies, in the same gap, has (+1/0) at 3.93 eV; (0/−1) at 4.44 eV.", "At a charge of −1, it has 3 Si at 2.07 Å, where N had 3 Si at 1.73 Å. At a charge of 0, with one unpaired electron and 50% of the atoms' spin on one Si, it has 3 Si at 2.10 Å, where N had 3 Si at 1.73 Å. At a charge of +1, it has 1 N at 1.91 Å and 3 Si at 2.15 Å, where N had 3 Si at 1.73 Å, and lies 0.5 Å off the site.", "The defect's own relaxation in HSE06 gained 0.01 eV at +1, 0.02 eV at 0 and 0.01 eV at −1.", "At a charge of −1 the defect can capture a hole from the valence-band top, which frees 4.30 eV. The atoms then move, by 1.1 amu^½ Å in mass-weighted distance, and give 0.80 eV to phonons, so the emission peaks at 3.50 eV. Of that relaxation, 0.23 eV is the correction for the cell's size, mostly for the ions' polarisation beyond it. The motion and its forces are only those within the cell. By the forces that set off that motion, the phonons' mean energy is 88 meV, and so the Huang–Rhys factor is 9.1. That makes the band 0.62 eV wide at half its height in the cold, and 0.64 eV at 300 K. The two states' parabolas cross 3.8 eV up, which is the classical barrier to capture without light. Any error in HSE06's gap passes into these energies. Stiff modes rule the phonons' mean energy, so the Huang–Rhys factor is a lower bound. In our one test, HSE06 put the emission of C in GaN 0.6 eV too low.", "The levels on the other sites are only for information, and are from r²SCAN's energies in the first supercell, counted from HSE06's valence-band top. On N3 it costs 0.89 eV more in mid-gap, and has (+3/+1) at 1.32 eV; (+1/0) at 2.40 eV; (0/−1) at 3.16 eV. On N4 it costs 0.85 eV more in mid-gap, and has (+3/+1) at 1.22 eV; (+1/0) at 2.56 eV; (0/−1) at 3.65 eV.", "The study in r²SCAN has these doubts, which the hybrid hasn't tested. A separate search, for the crystal's doping limits, found this defect lower in the first supercell, with a formation energy at the valence-band top of 1.27 eV at a charge of +5, 0.08 eV at +4, 0.94 eV at +3, 9.14 eV at −1, 14.89 eV at −2, 20.39 eV at −3 and 26.99 eV at −4, though perhaps on another site. So a stable charge or a level may be missing or wrong here.", "HSE06 often makes so wide a gap too narrow, by a few tenths of an eV or, in the widest, by over 2 eV, so levels may lie further from one edge or both than is given, and one just inside the true gap may be missed.", "Another form of this crystal is 3 meV per atom lower, so this one may be unstable to a distortion that this supercell can't hold."]}, "run_times": {"this_property": ["Our DFT code, r²SCAN single point (28 atoms, 36 k-points): 8 s on 4 vCPUs (AMD EPYC).", "Our DFT code, HSE06 single point with band energies (28 atoms, 24 k-points, bands at 1 k-point): 51 s on 16 vCPUs (AMD EPYC).", "Our DFT code, r²SCAN single point with band energies (28 atoms, 80 k-points, bands at 4 k-points): 10 s on 4 vCPUs (AMD EPYC).", "Our DFT code, r²SCAN DFPT Γ-point phonons, permittivity and Born charges with their ground state (28 atoms, 36 k-points, 36-point k-mesh for the density and further k-points of its own for the field's response): 52 s on 16 vCPUs (AMD EPYC).", "pydefect, finite-size charge corrections, 91 runs: 1 to 4 s each on 4 vCPUs, summing to 3.1 min.", "Its runs, timed or not, include those on the perfect crystal, and the semilocal search for the defect's structures."]}}